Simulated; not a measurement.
{"formula": "Pb4O2SBr2", "space_group": "C2/m", "property": "spin–orbit splittings at the band edges", "method": {"name": "r²SCAN with spin–orbit coupling", "program": "dft", "known_error": "In our tests on 11 semiconductors with no atom heavier than tellurium, r²SCAN's split-off energies were typically 5% under the measured ones (in Carrier and Wei, arXiv:cond-mat/0403409), while its gaps are usually too narrow, and its spin splittings have had only one test against measurement (Sakano et al., arXiv:1205.3005)."}, "notes": ["The bands, and so the gap, were made self-consistent with spin–orbit coupling, with no atom moved.", "The crystal has an inversion, which with time reversal keeps every level twofold, so no band's spins are split.", "Coordinates of k are in the reciprocal axes of the conventional cell.", "The remaining notes are on the crystal's structure and ground state.", "The gap in r²SCAN+rVV10 is typically 20 to 30% too narrow, by our tests.", "With spin–orbit coupling a gap in r²SCAN+rVV10 is usually too narrow, so it needn't be nearer the real one than the gap without."], "values": {"r²SCAN_gap_without_the_coupling_eV": 2.09, "r²SCAN_gap_with_the_coupling_eV": 1.79, "valence_top_at": "near k = (0.65, 0, −0.05)", "conduction_bottom_at": "zone-boundary point k = (0.5, 0.5, −0.5)", "valence_spin_splitting_meV": 0, "valence_spin_splitting_coefficient_α_eV_Å": 0, "conduction_spin_splitting_meV": 0, "conduction_spin_splitting_coefficient_α_eV_Å": 0}, "structure": {"cell": {"a": 15.746, "b": 4.001, "c": 7.591, "beta": 108.3}, "sites": [["Pb", "4i", 0.2102, 0, 0.1627], ["Pb", "4i", 0.4614, 0, 0.2306], ["O", "4i", 0.323, 0, 0.0249], ["S", "2a", 0, 0, 0], ["Br", "4i", 0.134, 0, 0.5638]], "relaxed_in": "r²SCAN+rVV10", "starting_structure": "a calculated one from the Alexandria database"}, "ground_state": {"method": "r²SCAN+rVV10", "program": "dft", "energy_above_hull_meV_per_atom": 5, "magnetic_order": "none"}, "notes_on_the_results": {"notes": ["Without the coupling, neither edge is a threefold level that lies clear of the other bands, so no split-off energy is given."]}, "run_times": {"this_property": ["r²SCAN single point, 2 runs (9 atoms): 9 s (48 k-points) and 18 s (160 k-points) on 4 vCPUs (Intel Xeon).", "r²SCAN single point with band energies, 3 runs (9 atoms, 48 k-points): from 14 s (bands at 22 k-points) to 18 s (bands at 88 k-points) on 4 vCPUs (Intel Xeon), summing to 47 s.", "r²SCAN+SOC single point with band energies (9 atoms, 48 k-points, with a search for the band edges over many further k-points): 12 s on 16 vCPUs (Intel Xeon).", "Together these used 8.1 vCPU-minutes."]}}